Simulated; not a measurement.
{"formula": "Rh4Zn3Ga", "space_group": "I4/mmm", "property": "electric field gradients and quadrupole couplings", "method": {"name": "r²SCAN", "program": "dft", "known_error": "In our tests on 74 crystals, 83 quadrupole couplings of various elements lay typically 10% from the measured ones, and within 25% four times in five, though small ones can be far off."}, "notes": ["The gradients are for atoms at rest. Vzz is the tensor's principal value of largest size. A coupling is the size of eQVzz/h, for the isotope's tabulated quadrupole moment Q (Stone, IAEA, INDC(NDS)-0833, 2021). A site's number counts its element's sites in the structure's order."], "caution": "Some of these results are doubtful; see the notes after them.", "values": {"sites": {"Rh": {"Vzz_1e21_V_per_m2": 1.07, "asymmetry": 0.96}, "Zn1": {"Vzz_1e21_V_per_m2": -0.7, "asymmetry": 0.0, "isotope": "67Zn", "quadrupole_coupling_size_MHz": 2.07, "highest_NQR_line_MHz": 0.622}, "Zn2": {"Vzz_1e21_V_per_m2": 0.34, "asymmetry": 0.0, "isotope": "67Zn", "quadrupole_coupling_size_MHz": 1.01, "highest_NQR_line_MHz": 0.303}, "Ga": {"Vzz_1e21_V_per_m2": 0.08, "asymmetry": 0.0, "Vzz_axis": "along c", "isotope": "69Ga", "quadrupole_coupling_size_MHz": 0.329, "highest_NQR_line_MHz": 0.165}}}, "structure": {"cell": {"a": 4.222, "c": 11.947}, "sites": [["Rh", "8g", 0, 0.5, 0.1238], ["Zn", "2a", 0, 0, 0], ["Zn", "4e", 0, 0, 0.2483], ["Ga", "2b", 0, 0, 0.5]], "relaxed_in": "r²SCAN", "starting_structure": "a calculated one from the Alexandria database"}, "ground_state": {"method": "r²SCAN", "program": "dft", "energy_above_hull_meV_per_atom": 0, "magnetic_order": "none"}, "notes_on_the_results": {"notes": ["By Löwdin's projections, Ga's p orbital along the axis of Vzz holds 0.84 electrons, and the two across it 0.84 each on average. These counts move charge from anions to cations, so they compare only between sites with like neighbours, and to about 0.03 electron. In our tests an imbalance of under 0.2 electron followed the gradient poorly.", "At Rh, Zn1 and Zn2, a coarser mesh of k-points may change the gradient by up to a quarter, or by 0.04 × 10²¹ V/m² where it is small.", "Where the asymmetry is near 1, Vzz's sign and axis say little."]}, "run_times": {"this_property": ["r²SCAN single point with electric field gradients (8 atoms, 4,000 k-points): 19 s on 16 vCPUs (AMD EPYC).", "r²SCAN single point with electric field gradients (8 atoms, 1,728 k-points): 28 s on 4 vCPUs (AMD EPYC).", "r²SCAN single point (8 atoms, 864 k-points): 34 s on 4 vCPUs (AMD EPYC).", "Together these used 9.2 vCPU-minutes."]}}